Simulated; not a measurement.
{"formula": "CaV3O(PO4)3", "space_group": "P2_1", "property": "refractive index and optical absorption", "method": {"name": "r²SCAN+U by independent particles, moved to HSE06's gap, without excitons, local fields, phonons or spin–orbit coupling", "program": "dft", "known_error": "We have no test on magnets, and in our tests on 54 other crystals with direct gaps over 1.2 eV, it missed the refractive index measured below the gap by 3% on average."}, "notes": ["HSE06 can hold up moments and open a false gap in a compound that is really a metal, as many with one d electron or a mixed valence are.", "The onsets share the error of HSE06's gap. In our tests on seven magnetic oxides of Ti or V, HSE06's gap was 0.9 to 2.2 eV wider than the measured one.", "Coordinates of k are in the reciprocal axes of the conventional cell.", "The remaining notes are on the crystal's structure and ground state.", "In our tests on oxides, the gap in r²SCAN with a U missed measured ones by 0.5 eV on average, and was about as often too wide as too narrow.", "r²SCAN+U can choose the wrong magnetic order, or give one to a crystal that really has none.", "With a U, an order of the d orbitals can distort a crystal far more than it really does."], "caution": "Some of these results are doubtful; see the notes after them.", "structure": {"cell": {"a": 7.452, "b": 6.424, "c": 10.202, "beta": 99.99}, "sites": [["Ca", "2a", 0.1623, 0, 0.1985], ["V", "2a", 0.1486, 0.0022, 0.7984], ["V", "2a", 0.2777, 0.4955, 0.4377], ["V", "2a", 0.4993, 0.2526, 0.0001], ["P", "2a", 0.1815, 0.5033, 0.1113], ["P", "2a", 0.2377, 0.5054, 0.7639], ["P", "2a", 0.2855, 0.999, 0.5109], ["O", "2a", 0.0122, 0.0032, 0.9677], ["O", "2a", 0.1198, 0.6886, 0.7927], ["O", "2a", 0.1221, 0.3165, 0.7856], ["O", "2a", 0.1394, 0.5053, 0.255], ["O", "2a", 0.1514, 0.9951, 0.6081], ["O", "2a", 0.249, 0.1887, 0.4163], ["O", "2a", 0.2572, 0.8143, 0.414], ["O", "2a", 0.2878, 0.5173, 0.6256], ["O", "2a", 0.289, 0.304, 0.0945], ["O", "2a", 0.2897, 0.7014, 0.0933], ["O", "2a", 0.3763, 0.0027, 0.9085], ["O", "2a", 0.4189, 0.5024, 0.867], ["O", "2a", 0.4795, 0.0093, 0.5921]], "relaxed_in": "r²SCAN+U (U = 1 eV on V)", "starting_structure": "a calculated one from the Materials Project"}, "values": {"refractive_index_at_long_wavelengths": 1.78, "electronic_permittivity": 3.16, "refractive_index_at_589_nm": 1.82, "refractive_index_at_589_nm_by_polarisation": {"along b": 1.8, "at 20° from c": 1.81, "at 30° from a": 1.85}, "birefringence_at_long_wavelengths": 0.037, "birefringence_at_589_nm": 0.05, "abbe_number": null, "onset_of_direct_absorption_at_1_per_μm_eV": 2.93, "onset_above_band_gap_eV": 0.56, "onset_of_direct_absorption_at_10_per_μm_eV": 5.12, "direct_absorption_at_589_nm_per_μm": 0, "efficiency_of_an_ideal_solar_cell_0.5_μm_thick_by_direct_absorption_percent": 8.1}, "ground_state": {"method": "r²SCAN+U", "program": "dft", "energy_above_hull_meV_per_atom": 16, "magnetic_order": "ferromagnetic", "kind_of_order_is_decided_in_this_method": false}, "notes_on_the_results": {"notes": ["Every transition is moved up by 1.51 eV, which makes the least direct gap 2.37 eV, as in HSE06. That is also its band gap.", "The transition across r²SCAN+U's least direct gap, at the zone-boundary point k = (0.5, 0, 0), is weak: its Kane energy 2|p|²/m is 0.01 eV, as a mean over polarisations. No transition at that point up to 3.0 eV higher has a mean Kane energy of 1 eV.", "Direct absorption that is under 1 per μm, but can still matter in a thick piece, begins at the least direct gap of 2.37 eV.", "Some polarisation reaches 1 per μm at 2.37 eV, and at 2.98 eV all of them do, a spread of 0.61 eV. The first polarisation lies at 3° from a and the last at 20° from a, 18° apart. In between, the strongest absorption falls back to 0.83 per μm, at 2.52 eV.", "Up to 9 eV, the mean ε₂, smoothed by 0.1 eV, has peaks of 0.39 at 4.5 eV and 1.3 at 5.7 eV.", "The mean index rises by 0.0311 from 656 to 486 nm, for an Abbe number of 26.4, which doesn't count, since the crystal absorbs at or near those wavelengths.", "Sunlight (AM1.5G) offers 7.9 mA/cm² above the band gap of 2.37 eV, of which a film 500 nm thick on a mirror, with no reflection at its front, absorbs 4.3. With only the radiative loss of a perfect absorber with that gap, a film's efficiency would be 8.1%. That is as uncertain as the absorption near the edge.", "The shift exceeds the gap that it corrects, so the strength of the absorption near the edge is uncertain. Where that absorption is strong, the index is uncertain too, even at long wavelengths. In a magnet one shift for all transitions is crude, and those within an ion's own shell, which colour many such crystals, are missing.", "The remaining notes are on the crystal's structure and ground state.", "The crystal's relaxation began in space group P2_1/m with 40 atoms in the primitive cell, and didn't keep that symmetry.", "The magnetic order is undecided, since the lowest states are too close to rank with confidence."]}, "run_times": {"this_property": ["HSE06 single point with band energies (40 atoms, 18 k-points, bands at 7 k-points, spin-polarised): 2.8 min on 16 vCPUs (AMD EPYC).", "r²SCAN+U single point with independent-particle optics (40 atoms, 80 k-points, 297 bands, k·p interpolation between the k-points, spin-polarised): 4.0 min on 16 vCPUs (AMD EPYC).", "r²SCAN+U single point with independent-particle optics (40 atoms, 80 k-points, 1 k-point for the optics, 90 empty bands, spin-polarised): 4.5 min on 16 vCPUs (AMD EPYC).", "Together these used 3.0 vCPU-hours."]}}